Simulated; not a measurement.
{"formula": "EuGe3", "space_group": "P6_3/mmc", "property": "shifts of the vibrations at Γ with pressure", "method": {"name": "harmonic modes at Γ, from force constants by displacements in r²SCAN, in cells with 2% less and more volume, with the shape and atoms relaxed, in the same magnetic order", "program": "The DFT code, with our own scripts for the modes and their slopes", "known_error": "In our only test on a metal, Sb, the slope was nearly twice the measured one, while in 14 insulators without moments, half of 62 measured slopes, all under 10 cm⁻¹ per GPa, were met within 0.4."}, "notes": ["A Grüneisen parameter is −d ln ν/d ln V, and a slope is that times the frequency over the bulk modulus, both at zero pressure and 0 K.", "Under 50 cm⁻¹ neither a Grüneisen parameter nor a slope counts as a value, since a small error in the forces can change them much.", "In our tests, two codes' Grüneisen parameters differed by up to 0.15 for lines above 170 cm⁻¹, and mostly by up to 0.4 for those from 90 to 150, and none under 90 was compared. For a line near 90 cm⁻¹ that pressure softens fast, they were −5.9 and −4.4.", "In our tests on 20 non-magnetic metals in r²SCAN, 1.5 times the k-points along each axis changed the highest line's Grüneisen parameter by 3% or less in 18, and by 10 and 14% in the other two.", "The magnetic order lowers the symmetry, and so splits some lines. Their means are given.", "The k-points can move a metal's low modes far: in our tests a denser mesh raised one by half in one metal, and made a large imaginary one real in another.", "The remaining notes are on the crystal's structure and ground state.", "r²SCAN puts Eu's filled 4f levels too high, which narrows the gap of a compound of divalent Eu or closes it, and its volume can be 5% too small.", "r²SCAN can choose the wrong magnetic order in a metal."], "caution": "Some of these results are doubtful; see the notes after them.", "structure": {"cell": {"a": 6.347, "c": 4.985}, "sites": [["Eu", "2c", "1/3", "2/3", 0.25], ["Ge", "6h", 0.8616, 0.7232, 0.25]], "relaxed_in": "r²SCAN", "starting_structure": "a calculated one from the Materials Project"}, "values": {"highest_mode_slope_cm-1_per_GPa": -1.6, "highest_mode_gruneisen_parameter": -0.39, "least_gruneisen_parameter_of_modes_from_50_cm-1": -0.39, "modes": [{"frequency_cm-1": 50, "symmetry": "B1g", "allowed_in": "neither Raman nor infrared", "gruneisen_parameter": null, "slope_cm-1_per_GPa": null, "kinetic_energy_and_motion": "Eu 88%"}, {"frequency_cm-1": 75, "symmetry": "A2u", "allowed_in": "infrared", "gruneisen_parameter": 3.5, "slope_cm-1_per_GPa": 5.4, "kinetic_energy_and_motion": "Eu 59%, Ge 41%"}, {"frequency_cm-1": 80, "symmetry": "E2g", "allowed_in": "Raman", "gruneisen_parameter": 1.0, "slope_cm-1_per_GPa": 1.7, "kinetic_energy_and_motion": "Eu 82%, Ge 18%"}, {"frequency_cm-1": 103, "symmetry": "A2g", "allowed_in": "neither Raman nor infrared", "gruneisen_parameter": 1.5, "slope_cm-1_per_GPa": 3.2, "kinetic_energy_and_motion": "Ge 100%"}, {"frequency_cm-1": 106, "symmetry": "E1g", "allowed_in": "Raman", "gruneisen_parameter": 1.6, "slope_cm-1_per_GPa": 3.5, "kinetic_energy_and_motion": "Ge 100%"}, {"frequency_cm-1": 112, "symmetry": "B1u", "allowed_in": "neither Raman nor infrared", "gruneisen_parameter": 2.0, "slope_cm-1_per_GPa": 4.5, "kinetic_energy_and_motion": "Ge 100%"}, {"frequency_cm-1": 112, "symmetry": "E2g", "allowed_in": "Raman", "gruneisen_parameter": 0.8, "slope_cm-1_per_GPa": 1.8, "kinetic_energy_and_motion": "Ge 100%"}, {"frequency_cm-1": 112, "symmetry": "E1u", "allowed_in": "infrared", "gruneisen_parameter": 1.5, "slope_cm-1_per_GPa": 3.4, "kinetic_energy_and_motion": "Eu 51%, Ge 49%"}, {"frequency_cm-1": 124, "symmetry": "B1g", "allowed_in": "neither Raman nor infrared", "gruneisen_parameter": 1.9, "slope_cm-1_per_GPa": 5.0, "kinetic_energy_and_motion": "Ge 88%; stretches Ge–Ge"}, {"frequency_cm-1": 125, "symmetry": "E2u", "allowed_in": "neither Raman nor infrared", "gruneisen_parameter": 2.1, "slope_cm-1_per_GPa": 5.3, "kinetic_energy_and_motion": "Ge 100%; stretches Ge–Ge"}, {"frequency_cm-1": 165, "symmetry": "E2g", "allowed_in": "Raman", "gruneisen_parameter": 0.9, "slope_cm-1_per_GPa": 3.1, "kinetic_energy_and_motion": "Ge 82%, Eu 18%"}, {"frequency_cm-1": 175, "symmetry": "E1u", "allowed_in": "infrared", "gruneisen_parameter": 0.66, "slope_cm-1_per_GPa": 2.4, "kinetic_energy_and_motion": "Ge 92%"}, {"frequency_cm-1": 191, "symmetry": "B2u", "allowed_in": "neither Raman nor infrared", "gruneisen_parameter": -0.29, "slope_cm-1_per_GPa": -1.1, "kinetic_energy_and_motion": "Ge 100%; stretches Ge–Ge"}, {"frequency_cm-1": 203, "symmetry": "A1g", "allowed_in": "Raman", "gruneisen_parameter": -0.39, "slope_cm-1_per_GPa": -1.6, "kinetic_energy_and_motion": "Ge 100%; stretches Ge–Ge"}], "bulk_modulus_GPa": 48, "percent_change_of_axes_for_1_percent_of_volume": {"a": 0.31, "c": 0.38}}, "ground_state": {"method": "r²SCAN", "program": "dft", "energy_above_hull_meV_per_atom": 98, "magnetic_order": "antiferromagnetic"}, "notes_on_the_results": {"notes": ["If it's really a metal, free electrons largely hide the infrared lines.", "In at least one of the cells the forces are far from proportional to the displacements, so these figures are rough.", "A separate calculation of its harmonic spectrum, by frozen waves, found no imaginary mode at its own wavevectors.", "The remaining notes are on the crystal's structure and ground state.", "Learned potentials relaxed some other structures of this formula and put them higher, and DFT didn't calculate them, so one may still be lower."]}, "run_times": {"this_property": ["r²SCAN relaxation in a fixed cell, 8 runs (16 atoms, 252 k-points, spin-polarised): from 32 s (2 steps) to 50 s (4 steps) on 16 vCPUs (AMD EPYC), summing to 5.5 min.", "r²SCAN finite-difference Γ-point phonons with their ground state, 3 runs (16 atoms, 252 k-points, spin-polarised): 46 min to 1.8 h each on 16 vCPUs, summing to 3.4 h.", "Together these used 56 vCPU-hours."]}}